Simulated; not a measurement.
{"property": "hyperfine couplings of a paramagnetic defect, as ESR and ENDOR would see them", "host": "α-Al₂O₃", "formula": "Al2O3", "defect": "C on a site of O next to N on a site of O", "symbol": "C_O–N_O", "charge": 2, "spin_S": "1/2", "method": "Every coupling is calculated by DFT, and not measured, in the plane-wave PAW program VASP 6.6.1 (a patched build), with the tensors as in Szász, Hornos, Marsman and Gali (Phys. Rev. B 88, 075202). Each is under its method's name: the screened hybrid HSE06; DD-PBE0, an unscreened hybrid with a share of 1/ε∞ = 0.322 of exact exchange (with ε∞ from r²SCAN in our DFT code); the meta-GGA r²SCAN; or the GGA PBEsol. With less exact exchange a trapped carrier tends to spread further. The cell has 190 sites, on r²SCAN's lattice from our DFT code, with the Γ point alone, a cutoff of 400 eV and the PAW files Al_GW, C, N and O. The starting structure and the spin came from an earlier search over sites, shapes and spins, in r²SCAN and HSE06 in our DFT code. HSE06 relaxed it at that spin, aiming at forces under 0.05 eV/Å. Each method was then made self-consistent at that one structure and spin, from HSE06's orbitals. The contact term includes VASP's perturbative term for the core's polarisation at C, N and O, which VASP finds with a GGA's potential in every method. It leaves out the frozen core's polarisation at Al. The calculation is scalar-relativistic, with no spin–orbit coupling, and so has no g shift and no orbital term. It has no vibrations either. Nuclear spins, moments and abundances are from EasySpin's table, after Stone (IAEA INDC(NDS)-0658 and 0650).", "lab_check": "For nuclei other than transition-metal guests' own, the method passed its check against 73 measured couplings of 45 centres: HSE06's median error in a coupling's size was 7%, with 65 within 30%. DD-PBE0's was 7%, r²SCAN's 10% and PBEsol's 19%. HSE06's median error in 16 measured quadrupole couplings' sizes was 8%, and 58 of 71 centres had the point group of their source's model. Signs weren't checked, and many of the measured values were read from abstracts or from others' tables. Another 8 measured centres have no finished calculation.", "known_error": "In tests in HSE06 on a few centres, the largest coupling of the atom with the most spin changed by up to 7% in a cell twice as large (5 centres, in SiC, AlN, Si₃N₄ and HfO₂), by up to 3% with a higher cutoff and finer grids (9 centres), and by under 1% when relaxed further (10). In the first two of those tests, weaker couplings changed by up to 11% and 6%. All of those were at the Γ point. For five more centres in smaller cells of InGaZnO₄, In₂O₃ and ZnO, three of them at a mean-value point, the higher cutoff and finer grids changed none by over 4%. In narrower gaps the spin reaches further, and the errors are larger: for Se⁺ in Si, in PBEsol, 512 sites on a mesh changed the nearest Si's coupling by about 20%, and a weaker one by over a factor of two. Each PAW file was tested on a few small radicals or free ions, against all-electron X2C in PySCF in the same functional, with the coupling's operator by our own code. Each isotope below has VASP's error in a for the worst test with s-like spin, and for the worst with pure p or d spin, whose a comes from polarisation alone, where there was such a test. Those errors are percentages of the all-electron HSE06 value, and a positive one lies on the side away from zero. With p or d spin, much of r²SCAN's and PBEsol's difference from HSE06 in a is this error in the core's treatment, so b and the atoms' spins compare the functionals more fairly. The field gradients weren't tested in that way. Quadrupole couplings of B, Zn, Ga, Ge and In may be somewhat off. Searching 61 defects again, with three times the random moves, found a lower state at 7 of their 183 stable charges (4%).", "definitions": "Couplings are for H = S·A·I, with the state's whole spin S, and include the sign of the isotope's magnetic moment. The isotropic part a is the contact term. The axial part b is half of the dipolar principal value of largest size, so an axial tensor has a + 2b along its axis and a − b across it. At g = 2, 28.0 MHz splits a line by 1 mT. Vzz is the electric field gradient's principal value of largest size, and η is |Vxx − Vyy|/|Vzz|. In the methods other than HSE06, b and Vzz are from the principal values whose axes lie nearest to HSE06's. An atom's spin is the net spin, in electrons, of all the space that is nearer to it than to any other atom, so a vacancy's is shared among its neighbours. The parts by angular momentum are those within its PAW sphere, which misses much of a diffuse orbital and can take in some of a neighbour's. Places are in Å from the defect's middle. They and the axes are in the Cartesian frame of the primitive cell below. A small v is a vacancy.", "notes": ["The quadrupole coupling of Al may be somewhat too small, through its PAW file."], "structure_in_HSE06": {"in_words": "One C lies between the sites, with 1 N at 1.41 Å, 1 O at 1.49 Å and 3 Al at 2.14 to 2.26 Å. One N lies 0.32 Å from a 4-fold site of O, with 1 C at 1.41 Å, 4 Al at 1.92 to 2.25 Å and 1 O at 2.30 Å. A 4-fold site of O is empty, 1.25 Å from the C and 2.44 Å from the N. Those two atoms are 1.41 Å apart. Of the host's other atoms, these have drawn apart: O–Al from 1.97 to 2.60 Å.", "atoms_as_element_x_y_z_spin": ["C 0.14 0.32 0.03 0.54", "N -0.82 -0.14 0.94 0.14", "O 1.14 1.06 0.86 0.05", "Al -0.32 1.26 2.16 0.00", "Al -2.66 -0.15 0.28 0.01", "Al -0.34 -1.75 -0.08 0.04", "Al -0.35 1.29 -1.83 0.03", "Al 2.27 -0.35 0.37 0.04", "Al 2.25 -0.17 -2.42 0.00", "Al -0.17 -1.58 2.55 0.02", "O 2.80 1.00 -1.00 0.00", "O 2.82 -1.44 -0.99 0.01", "O 1.25 -1.64 1.20 0.03", "O -2.02 1.14 -1.06 0.03", "O 1.20 1.17 -3.08 0.00", "O -1.89 -1.46 -1.01 0.00"]}, "spin_on_all_atoms_by_element": {"HSE06": {"Al": 0.14, "C": 0.54, "N": 0.14, "O": 0.17}, "DD-PBE0": {"Al": 0.14, "C": 0.55, "N": 0.14, "O": 0.17}, "r²SCAN": {"Al": 0.14, "C": 0.55, "N": 0.13, "O": 0.18}, "PBEsol": {"Al": 0.15, "C": 0.5, "N": 0.14, "O": 0.2}}, "isotopes": {"¹³C": {"I": "1/2", "γ/2π_MHz/T": 10.708, "natural_abundance_percent": 1.07, "tests_on_radicals": {"with s-like spin": {"all_electron_a_in_HSE06_MHz": 288, "VASP's_error_percent": {"HSE06": 1, "r²SCAN": 9, "PBEsol": 5}}, "with pure p spin": {"all_electron_a_in_HSE06_MHz": 83.2, "VASP's_error_percent": {"HSE06": 5, "r²SCAN": 40, "PBEsol": 19}}, "VASP's_error_in_b_in_HSE06_percent": 3}}, "¹⁴N": {"I": "1", "γ/2π_MHz/T": 3.078, "Q_barn": 0.02044, "natural_abundance_percent": 99.632, "tests_on_radicals": {"with s-like spin": {"all_electron_a_in_HSE06_MHz": 127, "VASP's_error_percent": {"HSE06": 2, "r²SCAN": 13, "PBEsol": 5}}, "with pure p spin": {"all_electron_a_in_HSE06_MHz": 26.2, "VASP's_error_percent": {"HSE06": 6, "r²SCAN": 67, "PBEsol": 22}}, "VASP's_error_in_b_in_HSE06_percent": 3}}, "²⁷Al": {"I": "5/2", "γ/2π_MHz/T": 11.103, "Q_barn": 0.1466, "natural_abundance_percent": 100.0, "tests_on_radicals": {"with s-like spin": {"all_electron_a_in_HSE06_MHz": 640, "VASP's_error_percent": {"HSE06": -1, "r²SCAN": -5, "PBEsol": 0}}, "with pure p spin": {"all_electron_a_in_HSE06_MHz": -118, "VASP's_error_percent": {"HSE06": 4, "r²SCAN": 11, "PBEsol": -4}}, "VASP's_error_in_b_in_HSE06_percent": 0}}, "¹⁷O": {"I": "5/2", "γ/2π_MHz/T": -5.774, "Q_barn": -0.0256, "natural_abundance_percent": 0.038, "tests_on_radicals": {"with s-like spin": {"all_electron_a_in_HSE06_MHz": -275, "VASP's_error_percent": {"HSE06": 3, "r²SCAN": 15, "PBEsol": 6}}, "with pure p spin": {"all_electron_a_in_HSE06_MHz": -58.8, "VASP's_error_percent": {"HSE06": 5, "r²SCAN": 69, "PBEsol": 19}}, "VASP's_error_in_b_in_HSE06_percent": 2}}}, "about_the_shells": "No symmetry was imposed on the runs. The approximate point group has those of the crystal's operations that keep the nearby atoms within 0.07 Å (0.2 Å in a flexible network, if its bonds match), and the main spins and their couplings within 15%, in HSE06 or on a mesh if one was run. Spins and tensors are averaged over it, since the supercell and its k-point often have less symmetry than the defect. Where they split like nuclei by more than that, the group found is too low. A shell is the nuclei of one element that lie about as far from the defect's middle and whose principal values match within about 5% of the largest, by symmetry or by chance. Its values are their mean, and its place, neighbours and axis are those of one of them. Only the defect's own atoms, those with the most spin and the most strongly coupled are given, and none that lies nearly as close to the defect's image in the next cell. The values are for one frozen structure, whose spin can be gathered on fewer atoms than ESR finds. A real centre that hops or tunnels between like distortions shows their average, and one on another of the host's sites may differ.", "approximate_point_group": "C1", "shells": [{"nucleus": "¹³C", "count": 1, "role": "the defect's own and the one with the most spin in HSE06", "place_Å": "0.14 0.32 0.03", "neighbours": "1 N at 1.41 Å, 1 O at 1.49 Å and 3 Al at 2.14 to 2.26 Å", "spin_on_each_atom": {"HSE06": 0.543, "DD-PBE0": 0.554, "r²SCAN": 0.546, "PBEsol": 0.498}, "spin_in_its_sphere_in_HSE06": {"s": 0.023, "p": 0.308}, "isotropic_a_MHz": {"HSE06": 89.6, "DD-PBE0": 95.7, "r²SCAN": 136, "PBEsol": 70.1}, "core's_part_of_a_in_HSE06_MHz": -68.3, "axial_b_MHz": {"HSE06": 60.7, "DD-PBE0": 61.8, "r²SCAN": 63.7, "PBEsol": 54.6}, "principal_values_in_HSE06_MHz": [211, 30.5, 27.1], "axis_of_b_in_HSE06": "-0.50 0.83 -0.25"}, {"nucleus": "¹⁴N", "count": 1, "role": "the defect's own", "place_Å": "-0.82 -0.14 0.94", "from_the_nearest_atom_with_the_most_spin_Å": 1.41, "neighbours": "1 C at 1.41 Å and 4 Al at 1.92 to 2.25 Å", "spin_on_each_atom": {"HSE06": 0.139, "DD-PBE0": 0.137, "r²SCAN": 0.133, "PBEsol": 0.144}, "spin_in_its_sphere_in_HSE06": {"s": 0.002, "p": 0.083}, "isotropic_a_MHz": {"HSE06": 1.7, "DD-PBE0": 2.08, "r²SCAN": 5.85, "PBEsol": -0.11}, "core's_part_of_a_in_HSE06_MHz": -6.84, "axial_b_MHz": {"HSE06": 7.75, "DD-PBE0": 7.72, "r²SCAN": 7.39, "PBEsol": 7.61}, "principal_values_in_HSE06_MHz": [17.2, -6.23, -5.87], "axis_of_b_in_HSE06": "-0.52 0.85 -0.07", "quadrupole_coupling_eQVzz/h_MHz": {"HSE06": 2.76, "DD-PBE0": 2.82, "r²SCAN": 2.92, "PBEsol": 2.54}, "η_in_HSE06": 0.6}, {"nucleus": "²⁷Al", "count": 1, "place_Å": "-0.35 1.29 -1.83", "from_the_nearest_atom_with_the_most_spin_Å": 2.15, "neighbours": "5 O at 1.84 to 1.99 Å and 1 C at 2.15 Å", "spin_on_each_atom": {"HSE06": 0.032, "DD-PBE0": 0.032, "r²SCAN": 0.029, "PBEsol": 0.034}, "spin_in_its_sphere_in_HSE06": {"s": 0.004, "p": 0.011, "d": 0.008}, "isotropic_a_MHz": {"HSE06": 32.0, "DD-PBE0": 31.1, "r²SCAN": 28.7, "PBEsol": 39.9}, "axial_b_MHz": {"HSE06": 6.54, "DD-PBE0": 6.59, "r²SCAN": 6.16, "PBEsol": 6.36}, "principal_values_in_HSE06_MHz": [45.1, 25.5, 25.4], "axis_of_b_in_HSE06": "0.28 -0.46 0.84", "quadrupole_coupling_eQVzz/h_MHz": {"HSE06": 4.93, "DD-PBE0": 4.97, "r²SCAN": 4.73, "PBEsol": 4.85}, "η_in_HSE06": 0.06}, {"nucleus": "²⁷Al", "count": 1, "place_Å": "-2.66 -0.15 0.28", "from_the_nearest_atom_with_the_most_spin_Å": 2.86, "neighbours": "5 O at 1.86 to 2.00 Å and 1 N at 1.96 Å", "spin_on_each_atom": {"HSE06": 0.011, "DD-PBE0": 0.011, "r²SCAN": 0.011, "PBEsol": 0.012}, "spin_in_its_sphere_in_HSE06": {"s": 0.003, "p": 0.004, "d": 0.002}, "isotropic_a_MHz": {"HSE06": 29.2, "DD-PBE0": 28.3, "r²SCAN": 29.3, "PBEsol": 33.7}, "axial_b_MHz": {"HSE06": 2.36, "DD-PBE0": 2.33, "r²SCAN": 2.31, "PBEsol": 2.44}, "principal_values_in_HSE06_MHz": [33.9, 27.0, 26.7], "axis_of_b_in_HSE06": "0.93 0.25 0.29", "quadrupole_coupling_eQVzz/h_MHz": {"HSE06": -2.93, "DD-PBE0": -2.99, "r²SCAN": -2.85, "PBEsol": -2.73}, "η_in_HSE06": 0.95}, {"nucleus": "¹⁷O", "count": 1, "place_Å": "1.14 1.06 0.86", "from_the_nearest_atom_with_the_most_spin_Å": 1.49, "neighbours": "1 C at 1.49 Å and 3 Al at 1.87 to 2.09 Å", "spin_on_each_atom": {"HSE06": 0.051, "DD-PBE0": 0.05, "r²SCAN": 0.053, "PBEsol": 0.054}, "spin_in_its_sphere_in_HSE06": {"s": 0.001, "p": 0.033}, "isotropic_a_MHz": {"HSE06": -7.08, "DD-PBE0": -7.83, "r²SCAN": -13.9, "PBEsol": -2.73}, "core's_part_of_a_in_HSE06_MHz": 6.46, "axial_b_MHz": {"HSE06": -9.91, "DD-PBE0": -9.93, "r²SCAN": -9.67, "PBEsol": -9.85}, "principal_values_in_HSE06_MHz": [-26.9, 3.58, 2.08], "axis_of_b_in_HSE06": "-0.48 0.86 -0.18", "quadrupole_coupling_eQVzz/h_MHz": {"HSE06": -7.6, "DD-PBE0": -7.68, "r²SCAN": -7.6, "PBEsol": -7.21}, "η_in_HSE06": 0.41}, {"nucleus": "²⁷Al", "count": 1, "place_Å": "-0.17 -1.58 2.55", "from_the_nearest_atom_with_the_most_spin_Å": 3.17, "neighbours": "5 O at 1.82 to 2.01 Å and 1 N at 2.25 Å", "spin_on_each_atom": {"HSE06": 0.015, "DD-PBE0": 0.015, "r²SCAN": 0.016, "PBEsol": 0.017}, "spin_in_its_sphere_in_HSE06": {"s": 0.002, "p": 0.005, "d": 0.003}, "isotropic_a_MHz": {"HSE06": 16.4, "DD-PBE0": 15.6, "r²SCAN": 18.3, "PBEsol": 20.4}, "axial_b_MHz": {"HSE06": 2.53, "DD-PBE0": 2.49, "r²SCAN": 2.56, "PBEsol": 2.64}, "principal_values_in_HSE06_MHz": [21.4, 14.0, 13.6], "axis_of_b_in_HSE06": "0.35 -0.58 0.73", "quadrupole_coupling_eQVzz/h_MHz": {"HSE06": 4.4, "DD-PBE0": 4.45, "r²SCAN": 4.14, "PBEsol": 4.19}, "η_in_HSE06": 0.27}, {"nucleus": "¹⁷O", "count": 1, "place_Å": "0.48 2.73 -1.00", "from_the_nearest_atom_with_the_most_spin_Å": 2.64, "neighbours": "4 Al at 1.84 to 1.96 Å", "spin_on_each_atom": {"HSE06": 0.025, "DD-PBE0": 0.024, "r²SCAN": 0.026, "PBEsol": 0.028}, "spin_in_its_sphere_in_HSE06": {"s": 0.001, "p": 0.019}, "isotropic_a_MHz": {"HSE06": -11.2, "DD-PBE0": -11.6, "r²SCAN": -12.5, "PBEsol": -9.57}, "core's_part_of_a_in_HSE06_MHz": 3.13, "axial_b_MHz": {"HSE06": -4.29, "DD-PBE0": -4.22, "r²SCAN": -4.66, "PBEsol": -4.59}, "principal_values_in_HSE06_MHz": [-19.7, -6.95, -6.8], "axis_of_b_in_HSE06": "0.37 0.91 -0.18", "quadrupole_coupling_eQVzz/h_MHz": {"HSE06": 2.22, "DD-PBE0": 2.23, "r²SCAN": 2.12, "PBEsol": 2.04}, "η_in_HSE06": 0.67}, {"nucleus": "²⁷Al", "count": 1, "place_Å": "-0.34 -1.75 -0.08", "from_the_nearest_atom_with_the_most_spin_Å": 2.14, "neighbours": "4 O at 1.78 to 2.06 Å, 1 N at 1.97 Å and 1 C at 2.14 Å", "spin_on_each_atom": {"HSE06": 0.038, "DD-PBE0": 0.038, "r²SCAN": 0.036, "PBEsol": 0.04}, "spin_in_its_sphere_in_HSE06": {"p": 0.007, "d": 0.01}, "isotropic_a_MHz": {"HSE06": -5.52, "DD-PBE0": -7.42, "r²SCAN": -3.82, "PBEsol": 5.89}, "axial_b_MHz": {"HSE06": 4.39, "DD-PBE0": 4.43, "r²SCAN": 4.18, "PBEsol": 4.16}, "principal_values_in_HSE06_MHz": [-10.4, -9.38, 3.26], "axis_of_b_in_HSE06": "0.64 0.51 -0.57", "quadrupole_coupling_eQVzz/h_MHz": {"HSE06": -7.58, "DD-PBE0": -7.72, "r²SCAN": -7.27, "PBEsol": -7.09}, "η_in_HSE06": 0.66}], "agreement_between_methods": {"about": "Each is against HSE06. The overlap is 1 − Σ|s − s′|/Σ(|s| + |s′|) over all atoms, and is 1 where their spins are the same. The counts and the mean are over the shells above that have a principal value of 5 MHz or more in HSE06, and the mean is of the changes' sizes, in the principal value whose axis lies nearest to that of HSE06's largest.", "DD-PBE0": {"overlap_of_the_atoms'_spins": 0.99, "shells_with_the_same_sign_of_a": "8 of 8", "same_strongest_shell": true, "mean_change_in_the_largest_principal_value_percent": 5}, "r²SCAN": {"overlap_of_the_atoms'_spins": 0.99, "shells_with_the_same_sign_of_a": "8 of 8", "same_strongest_shell": true, "mean_change_in_the_largest_principal_value_percent": 15}, "PBEsol": {"overlap_of_the_atoms'_spins": 0.96, "shells_with_the_same_sign_of_a": "6 of 8", "same_strongest_shell": true, "mean_change_in_the_largest_principal_value_percent": 26}}, "host_crystal": {"space_group": "R-3c", "primitive_cell_Å": ["-4.7596 0.0000 0.0000", "2.3798 -4.1219 0.0000", "-2.3798 1.3740 4.3321"], "supercell_matrix": [[-2, -3, -1], [0, 2, -1], [3, 0, -1]], "nearest_image_Å": 12.7}, "run_times": ["a rough start in PBEsol or PBEsol+U, an HSE06 relaxation, and the couplings in HSE06 and then in the three other methods, in VASP (190 atoms): 3,822 s on 16 vCPUs (AMD EPYC)."]}